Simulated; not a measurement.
{"formula": "KPH4", "space_group": "Cmcm", "property": "spin–orbit splittings at the band edges", "method": {"name": "r²SCAN with spin–orbit coupling", "program": "dft", "known_error": "In our tests on 11 semiconductors with no atom heavier than tellurium, r²SCAN's split-off energies were typically 5% under the measured ones (in Carrier and Wei, arXiv:cond-mat/0403409), while its gaps are usually too narrow, and its spin splittings have had only one test against measurement (Sakano et al., arXiv:1205.3005)."}, "notes": ["The bands, and so the gap, were made self-consistent with spin–orbit coupling, with no atom moved.", "The crystal has an inversion, which with time reversal keeps every level twofold, so no band's spins are split.", "Coordinates of k are in the reciprocal axes of the conventional cell.", "The remaining notes are on the crystal's structure and ground state.", "The gap in r²SCAN is typically 20 to 30% too narrow, by our tests."], "structure": {"cell": {"a": 6.237, "b": 9.731, "c": 6.735}, "sites": [["K", "4c", 0, 0.1917, 0.25], ["P", "4c", 0, 0.8157, 0.25], ["H", "8f", 0, 0.4671, 0.5287], ["H", "8g", 0.1652, 0.917, 0.25]], "relaxed_in": "r²SCAN", "starting_structure": "a calculated one from the Alexandria database"}, "values": {"r²SCAN_gap_without_the_coupling_eV": 2.61, "r²SCAN_gap_with_the_coupling_eV": 2.61, "valence_top_at": "Γ", "conduction_bottom_at": "zone-boundary point k = (0.5, 0.5, 0)", "valence_spin_splitting_meV": 0, "valence_spin_splitting_coefficient_α_eV_Å": 0, "conduction_spin_splitting_meV": 0, "conduction_spin_splitting_coefficient_α_eV_Å": 0}, "ground_state": {"method": "r²SCAN", "program": "dft", "energy_above_hull_meV_per_atom": 30, "magnetic_order": "none"}, "notes_on_the_results": {"notes": ["Without the coupling, neither edge is a threefold level that lies clear of the other bands, so no split-off energy is given."]}, "run_times": {"this_property": ["r²SCAN+SOC single point with band energies (12 atoms, 48 k-points, with a search for the band edges over many further k-points): 7 s on 16 vCPUs (Intel Xeon)."]}}